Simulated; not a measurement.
{"formula": "Co2FeGa", "space_group": "Fm-3m", "property": "Raman spectrum", "method": {"name": "harmonic modes at Γ, from force constants by displacements in r²SCAN", "program": "The DFT code, with our own scripts for the modes and their symmetries", "known_error": "In our tests on 8 metals, half of 23 measured Raman lines were met within 2.1%, but three were 13 to 15% off."}, "notes": ["The lines' areas aren't calculated.", "Scattering by magnons is left out.", "The k-points can move a metal's low modes far: in our tests a denser mesh raised one by half in one metal, and made a large imaginary one real in another.", "The remaining notes are on the crystal's structure and ground state.", "r²SCAN can give a metal moments that are too large, or that the real one lacks, and can choose the wrong order."], "caution": "Some of these results are doubtful; see the notes after them.", "structure": {"cell": {"a": 5.671}, "sites": [["Co", "8c", 0.25, 0.25, 0.25], ["Fe", "4a", 0, 0, 0], ["Ga", "4b", 0.5, 0.5, 0.5]], "relaxed_in": "r²SCAN", "starting_structure": "a measured one from the Crystallography Open Database"}, "values": {"lines_allowed_by_symmetry": 1, "strongest_line_cm-1": 249, "strongest_line_percent_of_area": null, "strongest_line_efficiency_1e-9_per_cm_per_sr": null, "total_efficiency_1e-9_per_cm_per_sr": null, "lines": [{"frequency_cm-1": 249, "symmetry": "T2g", "kinetic_energy_and_motion": "Co 100%"}], "optical_modes_by_where_symmetry_allows_them": {"Raman": "T2g", "infrared": "2T1u"}}, "ground_state": {"method": "r²SCAN", "program": "dft", "energy_above_hull_meV_per_atom": 0, "magnetic_order": "ferromagnetic"}, "notes_on_the_results": {"notes": ["In r²SCAN the crystal has no gap, so any laser would be in resonance.", "A separate calculation of its harmonic spectrum, by frozen waves, found no imaginary mode at its own wavevectors."]}, "run_times": {"this_property": ["r²SCAN finite-difference Γ-point phonons with their ground state (4 atoms, 16×16×16 k-mesh, spin-polarised): 47 s on 16 vCPUs (AMD EPYC)."]}}